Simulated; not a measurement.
{"formula": "KBePO4", "space_group": "Pna2_1", "property": "relaxed structure and formation energy", "method": {"name": "r²SCAN", "program": "dft", "known_error": "On oxides and halides in our tests, it missed measured formation enthalpies by 0.07 eV per atom and volumes by 1% on average. Its competing phases and elements may have used one too. Put on one zero, their energies agreed within 0.13 meV per atom in nine of ten, but about one magnetic run in fifty ended in another state."}, "notes": ["A learned potential took the relaxation's first steps, and DFT finished it. No distortion of lower symmetry was looked for, except any that an order of spins or orbitals brings, so the crystal may be unstable against one.", "The hull is built from a list of measured and predicted phases of these elements, in the same method. Most of those were relaxed by a learned potential and then loosely by DFT, which in a few left the potential's cell as it was.", "A label such as O1 counts that element's sites, in the structure's order.", "The formation energy is relative to bcc K, hcp Be, black P (measured enthalpies usually start from red P or else from white P, which lies higher) and O₂ molecules.", "Our list of phases has no other structure of this formula, so none was compared.", "The gap in r²SCAN is typically 20 to 30% too narrow, by our tests."], "values": {"formation_energy_eV_per_atom": -2.702, "energy_above_hull_meV_per_atom": 0, "cohesive_energy_eV_per_atom": 5.47, "band_gap_eV": 6.07, "gap_is_direct": true, "least_direct_gap_eV": 6.07, "density_g_per_cm3": 2.72, "volume_Å3_per_atom": 12.49, "magnetic_order": "none", "dimensions_of_bonding": 3, "is_polar": true, "nearest_neighbours_Å": {"P–O": 1.52, "Be–O": 1.61, "K–O": 2.73}, "neighbours": {"K": "11 O at 2.73 to 3.37 Å and 2 Be at 3.31 and 3.39 Å [1 more O at 3.61 Å]", "Be": "4 O (1 at 1.61, 2 at 1.62 and 1 at 1.64 Å) [BeO₄ tetrahedron]", "P": "4 O (1 at 1.52, 1 at 1.53 and 2 at 1.54 Å)", "O1": "1 P at 1.52 Å, 1 Be at 1.61 Å and 3 K (1 at 2.92, 1 at 3.03 and 1 at 3.22 Å)", "O2": "1 P at 1.53 Å, 1 Be at 1.62 Å and 2 K at 2.78 and 2.93 Å", "O3 and O4": "1 P at 1.54 Å, 1 Be at 1.62 to 1.64 Å and 3 K (1 at 2.73 to 2.74 and 2 at 3.06 to 3.37 Å)"}, "shortest_distances_of_other_pairs_Å": {"K–P": 3.38}, "lowest_mixture_of_other_formulas": [{"formula": "K5P3O10", "space_group": "C2/c", "share_of_atoms": 0.429, "formation_energy_eV_per_atom": -2.455, "structure_is_by_analogy": true}, {"formula": "KBe2P3O10", "space_group": "C2/c", "share_of_atoms": 0.381, "formation_energy_eV_per_atom": -2.617, "structure_is_by_analogy": true}, {"formula": "BeO", "space_group": "P6_3mc", "share_of_atoms": 0.191, "formation_energy_eV_per_atom": -2.978, "structure_is_from": "the Materials Project"}], "energy_above_that_mixture_meV_per_atom": -85}, "measured": ["Measured at an unlisted temperature: a = 8.344 Å, b = 8.506 Å and c = 4.937 Å (Masse and Durif, Journal of Solid State Chemistry, 1988; COD 1007182). The relaxed volume is 0.2% smaller. In the measured cell, the relaxed fractional coordinates put every atom within 0.08 Å of its measured place.", "Measured: volume 12.51 Å³/atom (diffraction)."], "structure": {"cell": {"a": 8.342, "b": 8.503, "c": 4.93}, "sites": [["K", "4a", 0.0019, 0.2133, 0], ["Be", "4a", 0.1836, 0.4113, 0.5112], ["P", "4a", 0.191, 0.5813, 0.0126], ["O", "4a", 0.009, 0.5914, 0.0126], ["O", "4a", 0.241, 0.2388, 0.6096], ["O", "4a", 0.2474, 0.043, 0.2255], ["O", "4a", 0.2486, 0.4513, 0.2085]], "relaxed_in": "r²SCAN", "before_relaxation": {"source": "a measured one from the Crystallography Open Database", "space_group": "Pna2_1", "cell": {"a": 8.344, "b": 8.506, "c": 4.937}, "sites": [["K", "4a", 0.002, 0.2092, 0], ["Be", "4a", 0.1831, 0.4109, 0.494], ["P", "4a", 0.191, 0.5815, 0.0139], ["O", "4a", 0.009, 0.5928, 0.014], ["O", "4a", 0.24, 0.2386, 0.605], ["O", "4a", 0.2481, 0.0411, 0.227], ["O", "4a", 0.2484, 0.4528, 0.211]]}}, "notes_on_the_results": {"notes": ["Through its 4 O, Be shares corners with 4 P. Through its 4 O, P shares corners with 4 Be. That count leaves out K.", "The relaxed crystal is itself among the listed phases, one from the Materials Project, and the Materials Project or the COD lists a sample in its space group.", "No moments survive from a start with parallel spins.", "The band gap is direct, at Γ."]}, "run_times": {"relaxation_and_ground_state": ["The learned potential PET-MAD, first guess at the structure, which DFT may not use (28 atoms): 12 s on 4 vCPUs (Intel Xeon).", "r²SCAN single point (28 atoms, 24 k-points, spin-polarised): 33 s on 4 vCPUs (AMD EPYC).", "r²SCAN single point (28 atoms, 128 k-points): 13 s on 16 vCPUs (AMD EPYC).", "r²SCAN relaxation (28 atoms, 24 k-points, 5 steps): 9 s on 16 vCPUs (AMD EPYC).", "r²SCAN single point with band energies (28 atoms, 24 k-points, bands at 55 k-points): 17 s on 16 vCPUs (AMD EPYC).", "r²SCAN single point with band energies (28 atoms, 24 k-points, bands at 4 k-points): 29 s on 4 vCPUs (Intel Xeon).", "Together these used 15 vCPU-minutes."]}}